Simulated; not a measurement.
{"film": "amorphous In–Ga–Zn oxide (In:Ga:Zn = 3:1:1)", "defect": "one Cl in place of an O", "series": "Cl atoms in place of O in amorphous In–Ga–Zn oxide (In:Ga:Zn = 3:1:1), from site to site", "method": "Plane-wave PAW DFT in our DFT code, at the one k-point (¼, ¼, ¼) and at the film's own fixed lattice. r²SCAN found the structures, with the middle of a smooth cutoff at 330 eV in the searches and then at 540 eV. HSE06, DD-PBE0 and HISS are single points at those structures, at 510 eV. DD-PBE0 has 1/ε∞ = 0.26 of exact exchange, by the film's calculated ε∞, and HISS is a double range-separated hybrid. An even number of electrons was relaxed without spin, and then tested for a lower magnetic state in r²SCAN, but not in the hybrids. \"HSE06, relaxed\" is no single point, but has each structure converged again in HSE06. At each charge DFT relaxed starting structures about the site. Where a first round of those gave a form of the wanted sort, with an even number of electrons, a learned potential proposed more. The lowest form of that sort was taken, which needn't be the lowest in the cell. Where hops were searched, it then settled, step by step, into any lower minimum that it reaches with its charge kept, either over less than 0.2 eV or, if that minimum is no hop away, by a way no higher than its lowest hop. The film wasn't annealed about it. At +1 it's the ion Cl⁻ at the chosen O's site, or within 2.5 Å of it. At −1, r²SCAN searched for a form that traps two further electrons on metals, of which one lies within 4.2 Å of that site or of the ion. Where there is none, or the level (+1/−1) lies over the conduction edge, it's a shallow donor as far as this search shows, and any such trap is at most metastable. Its starts had the ion at or beside its site, so that form and level are for an ion that has had no time to diffuse away. Parting into a neutral vacancy and a distant ion is often lower, and is estimated apart, where both were calculated. That adds the vacancy's formation energy to that of the added ion that is its cell's lowest in r²SCAN, with no interaction or barrier. Charge 0 wasn't searched, since all three traps of one electron that we tested gave it to the band in a larger cell. A formation energy has the Fermi level at the same method's conduction edge, counts Cl from ½Cl₂ and O from ½O₂ at rest, and has Kumagai and Oba's correction for a charge's images. A level (q/q′) is the Fermi level at which those charges' lowest forms tie. Unless they say otherwise, levels are counted from the same method's conduction edge in the perfect cell, with its atoms at rest, so a positive one is in the band. The valence edge is that cell's highest filled level, and a level under it means that the holes would rather be in the band. Two charges' forms may lie at different places, and what is calculated from both then includes the energy of that move. The edges are from a 2×2×2 mesh through Γ. Electrons that spread over more than a quarter of the atoms are the band's, and give no value. Atoms' charges and spins, lengths and harmonic wavenumbers are r²SCAN's, the last with all but the defect's own atoms held. A free energy adds the ideal gases, those atoms' modes and an O₂'s spin states, less the chosen O's three modes for each O of the film that those atoms include or replace, and no other change in the film's vibrations or edges. To see whether the glass itself had relaxed, each of r²SCAN's forms was undone and relaxed, which can miss a gain. A form one hop away wasn't, and may include one. It's the end of a hop that was recorded, and others may end lower. In, Ga and Zn count as bonded to O, F or N within 2.65, 2.35 and 2.5 Å, and to Cl within 0.35 more. Two anions are bonded within 2.1 Å, or 2.3 with Cl. A metal's count of O leaves out an added O₂. Its bond to O is broken or made if it passes that length by 0.15 Å on both sides. Coordinates are in Å from the middle of the defect's anions, or from the O that has most of a lone hole, as are a form's distances to the chosen site and to other forms. The film's change leaves out any atom that is added or taken out, with its bonds.", "film's_making": "The film is modelled by 8 cubic, periodic and stoichiometric cells of 168 atoms, with no surface and no hydrogen of their own. A learned potential cooled each from a melt, at 10 K/ps from 1,900 to 700 K, at no pressure. r²SCAN relaxed the cells to zero pressure, though a cube keeps a shear stress of about 1 GPa, and aged them: it put a vacancy (neutral, and +2) or a proton at each O, or a hydride beside each metal atom, relaxed, undid that and relaxed again, and kept any form that was over 0.04 eV lower with no O–O or metal–metal bond. A wider search can still find lower ones. A sputtered or ALD film isn't made so, and its structure may differ.", "known_errors": "At 30 sites of ten such defects in three compositions, r²SCAN's search was repeated with up to twice the starts and other random shakes. Of their 55 forms, 51 kept their energy within 0.05 eV. The other four differed by 0.3 to 0.5 eV (20 to 35% of r²SCAN's mean gap), two each way, so a search can miss a lower form. The two that fell were among the five traps beside F or Cl, so the level (+1/−1) may well be too high, there by 0.15 eV. In cells four times as large, relaxed again in r²SCAN at the lower cutoff and with no new search, 55 formation energies moved by 0.13 eV, and 39 levels by 0.12 (root mean squares; both about 9% of that gap). Those of charged added O, of two holes and of two trapped electrons moved by up to 0.5. At the same structures, 16 r²SCAN levels differed in VASP by 0.04 eV, and 47 formation energies by 0.08 (root mean squares; 3 and 6% of that gap). At 15 sites this defect's formation energy at +1 was higher there, by 0.13 eV (9%) on average, for a reason that we haven't traced. From each method's conduction edge, 27 two-electron levels of added O, and of N, F or Cl in an O's place, lay on average 0.60 eV higher in r²SCAN than in the RPA with G₀W₀'s edge, and 0.42 higher in HSE06 (20 and 14% of G₀W₀'s gap). DD-PBE0's and HISS's differed from the RPA's by 2 and 4% of it (root mean squares).", "lab_check": "No energy or level of this defect in an amorphous film was compared with a measurement, so those and their trends with composition are unchecked. In crystals, the enthalpies of making ZnCl₂, GaCl₃ and InCl₃ from their metals' oxides and Cl₂, with O₂ given off, were compared with measured ones, at 298 K and with r²SCAN's harmonic modes. HSE06's were 0.06 eV off for each Cl (a root mean square; 25% of these small enthalpies), within our bar of 0.2 eV, r²SCAN's 28%, DD-PBE0's 24% and HISS's 9%. HSE06's changes between metals were off by 12% of the measured changes, within our bar of 50%. None has dispersion, which would lower these open crystals, so errors may cancel there. HSE06's gap of amorphous InGaZnO₄ is 21% under measured ones, and DD-PBE0's and HISS's are 8 to 9% over.", "cell": {"atoms": "In42 Ga14 Zn14 O98", "side_Å": 13.07, "film's_density_g/cm³": 6.27}, "site": "cell 5, site 107 (In3Zn), an O that was chosen at random, apart from its cell's others", "that_O_in_the_perfect_film": {"its_metals_(and_how_many_O_each_has)": "Zn at 2.07 Å (4 O), In at 2.12 Å (6 O), In at 2.16 Å (6 O), In at 2.22 Å (5 O)", "Bader_charge_e": -1.29, "electron's_potential_energy_over_the_mean_at_O_eV": -0.2, "atoms_within_3.5_Å_of_it_xyz": "O 0.00 0.00 0.00; Zn 0.08 1.96 -0.66; In -0.96 0.03 1.89; In -1.46 -1.19 -1.06; In 1.83 -1.18 -0.41; O 0.62 -1.72 -2.06; O -2.70 -0.68 0.69; O 1.39 1.52 -2.11; O -1.45 2.07 1.60; Zn 2.25 1.21 1.59; O 0.96 0.43 2.87; O -1.44 0.25 -2.72; O 1.17 2.79 0.82; O 3.10 0.49 -0.01; O 1.94 -2.11 1.53; O -0.99 -3.17 -0.37; O -0.63 -2.14 2.69"}, "cell's_gap_eV": {"r²SCAN": 1.24, "HSE06": 2.33, "DD-PBE0": 3.11, "HISS": 3.23, "HSE06, relaxed": 2.39}, "calculated_static_permittivity_in_the_correction": 13.9, "charges": [{"charge": "+1", "starting_structures": "26", "it_is": "a chloride ion", "its_anions": [{"atom": "Cl", "its_metals_(and_how_many_O_each_has)": "In at 2.52 Å (4 O), Zn at 2.60 Å (3 O), In at 2.65 Å (5 O), Zn at 2.74 Å (4 O)", "Bader_charge_e": -0.65}], "from_the_chosen_site_Å": 0.51, "film's_change": {"furthest_move": "O by 1.32 Å", "move_over_0.5_Å": "8 O, 4 In and 2 Zn", "bonds_broken": "5 In–O", "bonds_made": "8 In–O, 3 Ga–O and 1 Zn–O"}, "atoms_within_3.5_Å_xyz": "Cl 0.00 0.00 0.00; In -1.91 0.15 1.63; Zn 0.33 2.21 -1.33; In -1.52 -1.57 -1.49; Zn 2.41 0.94 0.91; O -2.80 -0.97 0.09; O 1.30 2.65 0.32; In 2.11 -1.92 -0.95; O 0.56 -1.89 -2.38; O 3.11 0.06 -0.63; O 1.47 1.01 2.66; O 1.43 1.38 -2.63; O 2.15 -2.25 1.17; O -1.33 1.97 2.48; O -1.44 -0.04 -3.12", "its_own_atoms'_wavenumbers_cm⁻¹": [264, 217, 131], "formation_energy_eV": {"r²SCAN": 1.68, "HSE06": 2.04, "DD-PBE0": 2.38, "HISS": 2.59, "HSE06, relaxed": 2.07}, "of_which_the_images'_correction_in_r²SCAN_eV": 0.09, "to_add_for_a_free_energy_eV": {"against": "1 bar of Cl₂ and 0.2 bar of O₂"}}, {"charge": "−1", "starting_structures": "46, of which 34 shared their charge with a band, or had no bond to hold it", "it_is": "a chloride ion, with two electrons trapped near it", "its_anions": [{"atom": "Cl", "its_metals_(and_how_many_O_each_has)": "Zn at 2.35 Å (3 O), In at 2.77 Å (3 O), In at 2.96 Å (5 O)", "Bader_charge_e": -0.7}], "trapped_electrons": {"of_the_highest_filled_level": "In with 3 O has 30% (and gains 0.91 e)"}, "from_the_chosen_site_Å": 2.34, "film's_change": {"furthest_move": "O by 1.46 Å", "move_over_0.5_Å": "7 O and 2 Zn", "bonds_broken": "3 In–O", "bonds_made": "7 In–O, 3 Ga–O and 1 Zn–O"}, "atoms_within_3.5_Å_xyz": "Cl 0.00 0.00 0.00; Zn 1.84 0.97 -1.11; Ga -1.20 1.49 1.98; In 0.85 -2.07 1.64; O -1.12 -2.48 0.55; O 0.27 1.84 -2.10; In -1.13 0.34 -2.71; O 0.17 0.60 2.96; O 0.36 2.80 1.31; O 0.14 -1.40 -2.80; O 2.82 1.24 0.63; In 0.07 -2.94 -1.14; O -2.89 0.22 -1.31; O -2.32 -0.02 2.18; In -0.50 3.10 -0.67; In -2.97 -1.17 0.64; O -2.14 2.39 0.57", "its_own_atoms'_wavenumbers_cm⁻¹": [275, 174, 162], "trapped_electrons'_Kohn–Sham_level_from_the_conduction_edge_eV": {"r²SCAN": -0.12, "HSE06": -0.57, "DD-PBE0": -1.27, "HISS": -0.96, "HSE06, relaxed": -0.72}, "formation_energy_eV": {"r²SCAN": 4.09, "HSE06": 4.18, "DD-PBE0": 3.88, "HISS": 4.41, "HSE06, relaxed": 4.12}, "of_which_the_images'_correction_in_r²SCAN_eV": 0.08, "to_add_for_a_free_energy_eV": {"against": "1 bar of Cl₂ and 0.2 bar of O₂"}}], "between_the_charges'_forms_in_r²SCAN_Å": {"+1 and −1": 2.1}, "levels_from_the_conduction_edge_eV": {"(+1/−1)": {"r²SCAN": 1.2, "HSE06": 1.07, "DD-PBE0": 0.75, "HISS": 0.91, "HSE06, relaxed": 1.03}}, "stablest_of_these_charges_at_the_conduction_edge,_before_any_hop": {"r²SCAN": "+1", "HSE06": "+1", "DD-PBE0": "+1", "HISS": "+1", "HSE06, relaxed": "+1"}, "those_methods_agree_on_it": true, "formation_energy_of_this_site's_bare_vacancy,_before_any_settling_elsewhere,_by_charge_eV": {"+2": {"r²SCAN": 3.69, "HSE06": 3.91, "DD-PBE0": 4.64, "HISS": 5.08, "HSE06, relaxed": 3.95}, "0": {"r²SCAN": 3.98, "HSE06": 3.86, "DD-PBE0": 3.92, "HISS": 4.45, "HSE06, relaxed": 3.83}}, "energy_of_filling_it_from_½Cl₂,_with_electrons_at_the_conduction_edge_eV": {"from charge 0 to +1": {"r²SCAN": -2.3, "HSE06": -1.82, "DD-PBE0": -1.54, "HISS": -1.87, "HSE06, relaxed": -1.76}, "from charge +2 to +1": {"r²SCAN": -2.01, "HSE06": -1.88, "DD-PBE0": -2.26, "HISS": -2.49, "HSE06, relaxed": -1.89}}, "if_it_parts_into_that_vacancy_and_a_distant_ion": {"added_ions_compared_in_this_cell": 1, "formation_energy_of_the_lowest_at_−1_eV": {"r²SCAN": -1.03, "HSE06": -0.85, "DD-PBE0": -1.22, "HISS": -1.39, "HSE06, relaxed": -0.89}, "its_sum_with_the_neutral_vacancy's_eV": {"r²SCAN": 2.95, "HSE06": 3.01, "DD-PBE0": 2.7, "HISS": 3.06, "HSE06, relaxed": 2.94}, "that_sum_over_the_searched_form_at_−1_eV": {"r²SCAN": -1.14, "HSE06": -1.17, "DD-PBE0": -1.18, "HISS": -1.35, "HSE06, relaxed": -1.18}, "level_(+1/−1)_with_that_sum,_from_the_conduction_edge_eV": {"r²SCAN": 0.63, "HSE06": 0.49, "DD-PBE0": 0.16, "HISS": 0.24, "HSE06, relaxed": 0.44}, "note": "The bare vacancy is shallow in r²SCAN, so the band may take its electrons."}, "notes": ["At charge +1, this is the form into which it settled while its hops were searched, 0.17 eV under the first search's lowest in r²SCAN. ", "At charge −1 the ion lies 2.3 Å from its site, so that form may be better seen as an added ion near a neutral vacancy.", "At charge +1, the film doesn't go back once the defect is undone, but in r²SCAN stays 0.87 eV over where it began.", "At charge −1, in r²SCAN, the highest filled level lies over the conduction edge or within 0.3 eV of it, so in a larger cell the band may take its electrons.", "In r²SCAN, HSE06, DD-PBE0, HISS and relaxed HSE06 it's a shallow donor here, unless the ion can leave its site behind, and this form at −1 is at most metastable."], "note_on_the_runs": "A run of rough relaxations has up to four, with the time of all and the steps of the longest.", "run_times": ["rough r²SCAN relaxations of a search, in our DFT code, 44 runs (168 atoms): 93 to 3,044 s each on 4 vCPUs (AMD EPYC, Intel Xeon).", "relaxations with a learned potential, and not DFT (168 atoms): 6 s on one shared H100.", "r²SCAN relaxation and single point, in our DFT code, 5 runs (168 atoms): 254 to 327 s each on 8 vCPUs (AMD EPYC, AMD EPYC 9755).", "single points in HSE06, DD-PBE0, HISS, with the search for lower states, in our DFT code, 3 runs (168 atoms): 40 to 47 s each on one H100.", "HSE06 relaxation and single point, in our DFT code, 3 runs (168 atoms): 23 to 32 s each on one H100.", "r²SCAN force constants by finite differences, in our DFT code, 4 runs (168 atoms): 212 to 328 s each on 8 vCPUs (AMD EPYC, AMD EPYC 9755, Intel Xeon).", "the molecule Cl₂ in each method, with its modes, in our DFT code (2 atoms): 277 s on 8 vCPUs (Intel Xeon).", "the molecule O₂ in each method, in our DFT code (2 atoms): 46 s on one H200.", "rough r²SCAN relaxations of a search, in our DFT code (168 atoms): 42 s on 8 vCPUs (AMD EPYC).", "single points in HSE06, DD-PBE0, HISS, with the search for lower states, in our DFT code (168 atoms): 41 s on one H200.", "HSE06 relaxation and single point, in our DFT code (168 atoms): 20 s on one H200.", "single points in r²SCAN, HSE06, DD-PBE0, HISS, with the search for lower states, in our DFT code (168 atoms): 120 s on one H200.", "single points in HSE06, with the search for lower states, in our DFT code (168 atoms): 38 s on one H200."]}